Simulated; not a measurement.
{"formula": "CsAgHfTe3", "space_group": "P2_1/m", "property": "point defect", "of": {"defect": "Ag on Cs's site"}, "method": {"name": "HSE06 supercell at one k-point, with the atoms held where r²SCAN+rVV10 left them after a search in PBEsol, and corrected for its size", "program": "VASP 6.6.1, with our DFT code for the band gap and the permittivities, and pydefect 0.10.1 for the correction"}, "notes": ["VASP then ran HSE06 on one of the defect's structures and on the perfect cell, with the atoms held. Those are the states that were stable in r²SCAN or might become so, with any other spin that lay lowest in PBEsol but that neither of the two could hold, and the hybrid hasn't tested any other charge. The valence-band top is the perfect cell's highest level, moved by r²SCAN's step from its k-point to the true top, and the gap of 0.8 eV is HSE06's by our DFT code. These values leave out spin–orbit coupling, which narrows the ground state's gap by 0.13 eV.", "Where Ag has a partly filled d or f shell, its levels are less sure, since its structures and spins come from semilocal functionals, and a hybrid too can misplace such a shell.", "The remaining notes are on the crystal's structure and ground state.", "r²SCAN+rVV10 puts Cu's and Ag's filled d levels too high, so such a compound's gap is typically 0.6 to 1.1 eV too narrow, and can close.", "With spin–orbit coupling a gap in r²SCAN+rVV10 is usually too narrow, so it needn't be nearer the real one than the gap without."], "caution": "Some of these results are doubtful; see the notes after them.", "values": {"host_band_gap_eV": 0.77, "stable_charges": [0], "transition_levels": []}, "structure": {"cell": {"a": 9.495, "b": 4.231, "c": 10.968, "beta": 113.51}, "sites": [["Cs", "2e", 0.2496, 0.25, 0.2774], ["Ag", "2e", 0.0723, 0.25, 0.6004], ["Hf", "2e", 0.6935, 0.25, 0.1632], ["Te", "2e", 0.1119, 0.25, 0.8663], ["Te", "2e", 0.5338, 0.25, 0.8705], ["Te", "2e", 0.7472, 0.25, 0.4348]], "relaxed_in": "r²SCAN+rVV10", "starting_structure": "a calculated one, made by putting other elements into a structure from the Materials Project or the Crystallography Open Database and relaxing it with the learned potential PET-OMat"}, "ground_state": {"method": "r²SCAN+rVV10", "program": "our DFT code", "energy_above_hull_meV_per_atom": 0, "magnetic_order": "none"}, "notes_on_the_results": {"notes": ["Charges from +2 to −2 were calculated, in a supercell of 48 atoms whose images lie 11.3 Å apart. There, at one mean-value k-point, away from Γ, VASP relaxed 15 defect structures with PBEsol, and then, with r²SCAN+rVV10, the best at each charge that the defect held. A relaxation stops, often at its first step in the second functional, once it is predicted to gain under 4 meV more in the first or 8 meV in the second, and that gain is counted. One that runs out of steps may have up to 50 meV left. The size correction (after Kumagai and Oba) uses a static permittivity of 8 to 24 by axis, from our DFT code's perturbation theory with r²SCAN. That functional gives this crystal a direct gap of only 0.49 eV, so the permittivity is a rough one, from a coarse k-mesh that avoids the points of high symmetry.", "The defect is neutral at every Fermi level, with no level found in the gap. No positive state was found to be stable in the gap. No negative state was found to be stable in the gap.", "Counting from the valence-band top, the study from r²SCAN+rVV10's energies, in the same gap, has no level in the gap.", "At a charge of 0, it has 4 Te at 2.80 to 2.91 Å, 1 Hf at 3.18 Å and 1 Cs at 3.55 Å, where Cs had 8 Te at 3.74 to 4.34 Å, 2 Cs at 4.23 Å and 3 Ag at 4.35 to 4.49 Å (of which 1 Cs is now 6.47 Å away, 3 Ag are now 4.99 to 6.77 Å away and 5 Te are now 4.98 to 6.81 Å away), and lies 3.1 Å off the site.", "At a charge of 0 it has moved so far that it is really an interstitial beside a vacancy. An electron that might trap itself beside it wasn't sought. Only the nearest neighbours are listed, so longer bonds may be left out."], "on_the_method": {"known_error": "This sort of defect wasn't checked systematically, but donors' levels deeper than 0.1 eV were 0.3 eV from measured ones on average, and anion vacancies' 0.5 eV."}}, "run_times": {"this_property": ["Our DFT code, r²SCAN single point (12 atoms, 24 k-points): 13 s on 4 vCPUs (Intel Xeon).", "Our DFT code, r²SCAN single point (12 atoms, 120 k-points): 12 s on 16 vCPUs (Intel Xeon).", "Our DFT code, r²SCAN single point with band energies (12 atoms, 60 k-points, bands at 118 k-points): 37 s on 16 vCPUs (Intel Xeon).", "Our DFT code, r²SCAN single point with band energies, 2 runs (12 atoms): 26 s (48 k-points, bands at 4 k-points) and 41 s (60 k-points, bands at 21 k-points) on 4 vCPUs (Intel Xeon).", "Our DFT code, HSE06 single point, 2 runs (12 atoms, 48 k-points): 2.1 to 2.3 min each on 32 vCPUs (Intel Xeon).", "Our DFT code, r²SCAN DFPT permittivity and Born charges with their ground state (12 atoms, 30 k-points): 3.0 min on 16 vCPUs (AMD EPYC).", "Our DFT code, r²SCAN DFPT Γ-point phonons with their ground state (12 atoms, 30 k-points): 29 min on 16 vCPUs (Intel Xeon).", "pydefect, finite-size charge corrections, 12 runs: 2 s each on 4 vCPUs (Intel Xeon), summing to 24 s.", "Its runs, timed or not, include those on the perfect crystal, and the semilocal search for the defect's structures."]}}